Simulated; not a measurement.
{"material": "monolayer α-In₂Se₃ (octahedral In down) on Pb(100)", "family": "contacts to monolayer semiconductors", "design": {"channel": "octa-down-In2Se3", "contact": "Pb", "face": "(100)"}, "system": "monolayer α-In₂Se₃ (octahedral In down) on Pb(100)", "channel": "α-In₂Se₃ (octahedral In down)", "contact": "Pb", "contact_structure": "fcc", "contact_face": "(100)", "method": "One unstrained sheet on a slab of the contact, relaxed in r²SCAN+rVV10 by our DFT code, with 0.1 eV of Gaussian smearing, from a structure that the learned potential PET-MAD had chosen and relaxed. The free sheet's HSE06 band edges, with spin–orbit shifts from r²SCAN in VASP, are placed by the electrostatic potential at the sheet's innermost atoms. The values are the cells' weighted mean.", "check_against_measurements": {"summary": "Against published spectra of 18 monolayers on clean conductors (such as those of Bruix et al.), hole barriers were 0.20 eV off (root mean square, and 0.64 at worst), and the change from one channel to another 0.13 eV off, while three monolayer transistors' electron barriers (Xing et al. and Liu et al.) were 0.16 to 0.63 eV under the calculated ones. The change from one contact to another is much less sure: in those spectra it was 0.23 eV off, no better than predicting no change (0.20), and in devices, mostly of thicker flakes that were calculated as one sheet, it was 0.34 eV off against 0.42, a gain that rests on one laboratory's series, with only 5 of 14 large calculated changes measured at half their size or more. One more measured contact gave no result, as its relaxation didn't settle. A later comparison, with one spectrum each of MoSSe, WSSe, PtTe₂, phosphorene, arsenene and PbI₂ (such as that of Sakano et al.), was worse: their hole barriers were 0.38 eV off (0.73 for phosphorene), and a change of channel 0.41 eV, against 0.73 for predicting none. Beyond those, only the dichalcogenides of Mo and W, PtSe₂, InSe and GaSe were compared. The other properties, the metallic compounds and most of the other contacts weren't.", "properties": {"electron barrier": {"bar": "missed, with an error of 0.23 eV in a change of contact in spectra, against 0.20 for predicting no change, though it met the bar in devices and, over all the spectra, for a change of channel", "least_change_taken_as_resolved": "0.45 eV"}, "hole barrier": {"bar": "missed, with an error of 0.23 eV in a change of contact in spectra, against 0.20 for predicting no change, though it met the bar in devices and, over all the spectra, for a change of channel", "least_change_taken_as_resolved": "0.45 eV"}}, "failed": {"a barrier's change between two contacts, against spectra": "an error in a change of 0.23 eV, against a bar of 0.40 and 0.20 for predicting no change, though it beat that against devices"}}, "limits": "This is an ideal, clean and static contact to an undoped sheet, unlike a metal that is evaporated straight onto one. The free sheet's edges are moved rigidly, which leaves out the contact's screening of the gap and the mixing of their states. Barriers read from transistors can be far lower. Only pure Fe, Co and Ni have spin, and no charge density wave is looked for, though a contact's free top layer can relax into one. The sheet can shift one thin slab's work function by up to about 0.3 eV.", "notes": ["its edges are moved with the potential at its middle, so once carriers enter a band that lies on one side, the barriers can be off by about 0.3 eV"], "caution": "Some of these results are doubtful; see the notes after them.", "definitions": "The electron barrier is the sheet's conduction edge less the Fermi level, and the hole barrier the Fermi level less its valence edge. The spacing is between the two facing planes of atoms. The work of separation parts the two without letting either relax.", "free_sheet": {"structure": "α", "lattice_A": [4.028, 4.028], "ionisation_energy_eV": 6.893, "electron_affinity_eV": 5.355}, "values": {"electron_barrier_eV": -0.446, "hole_barrier_eV": 1.984, "work_function_of_slab_underside_eV": 3.972, "vacuum_level_change_on_adding_sheet_eV": -0.123, "rigid_work_of_separation_J_per_m2": 0.505, "spacing_between_outer_planes_A": 2.82}, "cells": [{"contact_thickness": "4 planes", "contact_strains": [0.0061, -0.0042], "area_A2": 98.35, "weight": 0.5, "values": {"electron_barrier_eV": -0.452, "hole_barrier_eV": 1.989, "work_function_of_slab_underside_eV": 4.029, "vacuum_level_change_on_adding_sheet_eV": -0.223, "rigid_work_of_separation_J_per_m2": 0.45, "spacing_between_outer_planes_A": 2.905}, "largest_force_eV_per_A": 0.004, "structure_from_learned_potential": {"cell_A": [[0.0, 6.976, 0.0], [-14.097, -3.488, 0.0], [0.0, 0.0, 31.216]], "symbols": ["Se", "In", "Se", "In", "Se", "Se", "In", "Se", "In", "Se", "Se", "In", "Se", "In", "Se", "Se", "In", "Se", "In", "Se", "Se", "In", "Se", "In", "Se", "Se", "In", "Se", "In", "Se", "Se", "In", "Se", "In", "Se", "Pb", "Pb", "Pb", "Pb", "Pb", "Pb", "Pb", "Pb", "Pb", "Pb", "Pb", "Pb", "Pb", "Pb", "Pb", "Pb", "Pb", "Pb", "Pb", "Pb", "Pb", "Pb", "Pb", "Pb", "Pb", "Pb", "Pb", "Pb", "Pb", "Pb", "Pb", "Pb"], "positions_A": [[-12.122, 5.176, 24.208], [-12.12, 7.503, 22.982], [-12.123, 7.469, 20.446], [-10.116, 6.285, 18.828], [-12.123, 5.134, 17.424], [-8.095, 5.174, 24.216], [-8.092, 7.501, 22.991], [-8.096, 7.467, 20.455], [-6.093, 6.297, 18.826], [-8.1, 5.133, 17.439], [-10.107, 8.662, 24.213], [-10.109, 10.989, 22.987], [-10.111, 10.95, 20.451], [-8.085, 9.788, 18.827], [-10.096, 8.617, 17.449], [-4.065, 5.174, 24.214], [-4.065, 7.501, 22.987], [-4.065, 7.463, 20.451], [-2.06, 6.301, 18.81], [-4.08, 5.13, 17.448], [-6.076, 8.662, 24.216], [-6.083, 10.989, 22.991], [-6.079, 10.955, 20.455], [-4.06, 9.775, 18.827], [-6.077, 8.621, 17.441], [-0.037, 5.175, 24.208], [-0.038, 7.502, 22.98], [-0.038, 7.457, 20.445], [1.979, 6.301, 18.805], [-0.042, 5.125, 17.448], [-2.049, 8.664, 24.209], [-2.054, 10.991, 22.983], [-2.052, 10.956, 20.447], [-0.039, 9.768, 18.827], [-2.052, 8.622, 17.426], [0.0, 0.026, 14.481], [-3.534, 0.017, 14.482], [-7.057, 0.007, 14.473], [-10.576, 0.008, 14.465], [0.005, 3.495, 14.461], [-3.514, 3.494, 14.466], [-7.036, 3.494, 14.476], [-10.56, 3.506, 14.482], [-12.335, 1.744, 12.099], [-1.762, 5.232, 12.099], [-5.286, 5.232, 12.099], [-8.811, -1.744, 12.099], [-12.335, -1.744, 12.099], [-1.762, 1.744, 12.099], [-5.286, 1.744, 12.099], [-8.811, 1.744, 12.099], [-10.573, 0.0, 9.339], [0.0, 3.488, 9.339], [-3.524, 3.488, 9.339], [-7.049, 3.488, 9.339], [-10.573, 3.488, 9.339], [0.0, 0.0, 9.339], [-3.524, 0.0, 9.339], [-7.049, 0.0, 9.339], [-8.811, -1.744, 7.0], [-12.335, -1.744, 7.0], [-1.762, 1.744, 7.0], [-5.286, 1.744, 7.0], [-8.811, 1.744, 7.0], [-12.335, 1.744, 7.0], [-1.762, 5.232, 7.0], [-5.286, 5.232, 7.0]]}, "structure_after_dft": {"cell_A": [[0.0, 6.976, 0.0], [-14.097, -3.488, 0.0], [0.0, 0.0, 31.216]], "symbols": ["Se", "In", "Se", "In", "Se", "Se", "In", "Se", "In", "Se", "Se", "In", "Se", "In", "Se", "Se", "In", "Se", "In", "Se", "Se", "In", "Se", "In", "Se", "Se", "In", "Se", "In", "Se", "Se", "In", "Se", "In", "Se", "Pb", "Pb", "Pb", "Pb", "Pb", "Pb", "Pb", "Pb", "Pb", "Pb", "Pb", "Pb", "Pb", "Pb", "Pb", "Pb", "Pb", "Pb", "Pb", "Pb", "Pb", "Pb", "Pb", "Pb", "Pb", "Pb", "Pb", "Pb", "Pb", "Pb", "Pb", "Pb"], "positions_A": [[-12.123, 5.146, 24.163], [-12.117, 7.466, 22.928], [-12.126, 7.5, 20.398], [-10.122, 6.318, 18.758], [-12.124, 5.157, 17.351], [-8.099, 5.142, 24.162], [-8.084, 7.464, 22.932], [-8.104, 7.497, 20.4], [-6.098, 6.331, 18.761], [-8.102, 5.162, 17.367], [-10.102, 8.624, 24.162], [-10.113, 10.95, 22.936], [-10.099, 10.979, 20.403], [-8.072, 9.82, 18.76], [-10.097, 8.656, 17.388], [-4.07, 5.136, 24.162], [-4.058, 7.463, 22.936], [-4.074, 7.492, 20.403], [-2.06, 6.341, 18.762], [-4.073, 5.168, 17.386], [-6.073, 8.629, 24.163], [-6.087, 10.952, 22.932], [-6.068, 10.984, 20.4], [-4.048, 9.808, 18.757], [-6.067, 8.65, 17.369], [-0.037, 5.134, 24.161], [-0.036, 7.462, 22.937], [-0.038, 7.489, 20.404], [1.985, 6.341, 18.761], [-0.037, 5.17, 17.395], [-2.048, 8.634, 24.164], [-2.055, 10.953, 22.928], [-2.046, 10.987, 20.398], [-0.035, 9.802, 18.756], [-2.045, 8.646, 17.352], [-0.004, 0.024, 14.471], [-3.545, 0.017, 14.472], [-7.068, 0.001, 14.469], [-10.579, -0.015, 14.462], [0.004, 3.467, 14.459], [-3.513, 3.476, 14.464], [-7.029, 3.492, 14.47], [-10.558, 3.507, 14.471], [-12.335, 1.744, 12.113], [-1.762, 5.232, 12.113], [-5.286, 5.232, 12.113], [-8.811, -1.744, 12.113], [-12.335, -1.744, 12.113], [-1.762, 1.744, 12.113], [-5.286, 1.744, 12.113], [-8.811, 1.744, 12.113], [-10.573, 0.0, 9.44], [0.0, 3.488, 9.44], [-3.524, 3.488, 9.44], [-7.049, 3.488, 9.44], [-10.573, 3.488, 9.44], [0.0, 0.0, 9.44], [-3.524, 0.0, 9.44], [-7.049, 0.0, 9.44], [-8.811, -1.744, 7.138], [-12.335, -1.744, 7.138], [-1.762, 1.744, 7.138], [-5.286, 1.744, 7.138], [-8.811, 1.744, 7.138], [-12.335, 1.744, 7.138], [-1.762, 5.232, 7.138], [-5.286, 5.232, 7.138]]}}, {"contact_thickness": "5 planes", "contact_strains": [0.0061, -0.0042], "area_A2": 98.35, "weight": 0.5, "values": {"electron_barrier_eV": -0.441, "hole_barrier_eV": 1.979, "work_function_of_slab_underside_eV": 3.914, "vacuum_level_change_on_adding_sheet_eV": -0.022, "rigid_work_of_separation_J_per_m2": 0.561, "spacing_between_outer_planes_A": 2.736}, "largest_force_eV_per_A": 0.007, "structure_from_learned_potential": {"cell_A": [[0.0, 6.976, 0.0], [-14.097, -3.488, 0.0], [0.0, 0.0, 33.608]], "symbols": ["Se", "In", "Se", "In", "Se", "Se", "In", "Se", "In", "Se", "Se", "In", "Se", "In", "Se", "Se", "In", "Se", "In", "Se", "Se", "In", "Se", "In", "Se", "Se", "In", "Se", "In", "Se", "Se", "In", "Se", "In", "Se", "Pb", "Pb", "Pb", "Pb", "Pb", "Pb", "Pb", "Pb", "Pb", "Pb", "Pb", "Pb", "Pb", "Pb", "Pb", "Pb", "Pb", "Pb", "Pb", "Pb", "Pb", "Pb", "Pb", "Pb", "Pb", "Pb", "Pb", "Pb", "Pb", "Pb", "Pb", "Pb", "Pb", "Pb", "Pb", "Pb", "Pb", "Pb", "Pb", "Pb"], "positions_A": [[-22.368, 1.595, 26.608], [-22.365, 3.921, 25.381], [-22.373, 3.914, 22.841], [-20.371, 2.738, 21.219], [-22.373, 1.58, 19.811], [-18.339, 1.593, 26.607], [-18.337, 3.92, 25.382], [-18.346, 3.908, 22.843], [-16.341, 2.749, 21.209], [-18.347, 1.578, 19.82], [-20.351, 5.082, 26.608], [-20.357, 7.408, 25.383], [-20.346, 7.397, 22.844], [-18.326, 6.226, 21.221], [-20.349, 5.067, 19.819], [-14.31, 1.592, 26.604], [-14.311, 3.921, 25.382], [-14.313, 3.901, 22.842], [-12.299, 2.755, 21.196], [-14.319, 1.576, 19.825], [-16.323, 5.084, 26.607], [-16.328, 7.409, 25.381], [-16.321, 7.403, 22.841], [-14.307, 6.217, 21.231], [-16.322, 5.069, 19.81], [-10.283, 1.592, 26.604], [-10.286, 3.921, 25.382], [-10.283, 3.901, 22.842], [-8.257, 2.749, 21.212], [-10.279, 1.576, 19.826], [-12.297, 5.085, 26.606], [-12.298, 7.409, 25.377], [-12.298, 7.408, 22.837], [-10.293, 6.218, 21.23], [-12.299, 5.072, 19.804], [-0.0, 0.027, 16.958], [-3.541, 0.025, 16.952], [-7.067, 0.029, 16.941], [-10.576, 0.029, 16.932], [0.014, 3.515, 16.932], [-3.493, 3.514, 16.942], [-7.016, 3.51, 16.952], [-10.555, 3.515, 16.958], [-12.335, 1.744, 14.506], [-1.762, 5.232, 14.506], [-5.286, 5.232, 14.506], [-8.811, -1.744, 14.506], [-12.335, -1.744, 14.506], [-1.762, 1.744, 14.506], [-5.286, 1.744, 14.506], [-8.811, 1.744, 14.506], [-10.573, 0.0, 11.989], [0.0, 3.488, 11.989], [-3.524, 3.488, 11.989], [-7.049, 3.488, 11.989], [-10.573, 3.488, 11.989], [0.0, 0.0, 11.989], [-3.524, 0.0, 11.989], [-7.049, 0.0, 11.989], [-8.811, -1.744, 9.37], [-12.335, -1.744, 9.37], [-1.762, 1.744, 9.37], [-5.286, 1.744, 9.37], [-8.811, 1.744, 9.37], [-12.335, 1.744, 9.37], [-1.762, 5.232, 9.37], [-5.286, 5.232, 9.37], [-7.049, 3.488, 7.0], [-10.573, 3.488, 7.0], [0.0, 0.0, 7.0], [-3.524, 0.0, 7.0], [-7.049, 0.0, 7.0], [-10.573, 0.0, 7.0], [0.0, 3.488, 7.0], [-3.524, 3.488, 7.0]]}, "structure_after_dft": {"cell_A": [[0.0, 6.976, 0.0], [-14.097, -3.488, 0.0], [0.0, 0.0, 33.608]], "symbols": ["Se", "In", "Se", "In", "Se", "Se", "In", "Se", "In", "Se", "Se", "In", "Se", "In", "Se", "Se", "In", "Se", "In", "Se", "Se", "In", "Se", "In", "Se", "Se", "In", "Se", "In", "Se", "Se", "In", "Se", "In", "Se", "Pb", "Pb", "Pb", "Pb", "Pb", "Pb", "Pb", "Pb", "Pb", "Pb", "Pb", "Pb", "Pb", "Pb", "Pb", "Pb", "Pb", "Pb", "Pb", "Pb", "Pb", "Pb", "Pb", "Pb", "Pb", "Pb", "Pb", "Pb", "Pb", "Pb", "Pb", "Pb", "Pb", "Pb", "Pb", "Pb", "Pb", "Pb", "Pb", "Pb"], "positions_A": [[-22.366, 1.6, 26.519], [-22.356, 3.925, 25.294], [-22.384, 3.917, 22.759], [-20.382, 2.748, 21.137], [-22.371, 1.586, 19.693], [-18.337, 1.595, 26.523], [-18.327, 3.922, 25.299], [-18.354, 3.908, 22.76], [-16.346, 2.764, 21.131], [-18.346, 1.596, 19.721], [-20.343, 5.084, 26.522], [-20.352, 7.411, 25.299], [-20.342, 7.397, 22.761], [-18.313, 6.234, 21.136], [-20.349, 5.082, 19.718], [-14.306, 1.591, 26.523], [-14.303, 3.918, 25.297], [-14.318, 3.901, 22.756], [-12.298, 2.769, 21.125], [-14.316, 1.601, 19.733], [-16.315, 5.089, 26.518], [-16.323, 7.414, 25.293], [-16.316, 7.407, 22.759], [-14.302, 6.221, 21.128], [-16.325, 5.074, 19.686], [-10.276, 1.591, 26.522], [-10.28, 3.918, 25.298], [-10.281, 3.901, 22.757], [-8.25, 2.761, 21.133], [-10.281, 1.6, 19.734], [-12.292, 5.091, 26.514], [-12.291, 7.414, 25.289], [-12.302, 7.41, 22.756], [-10.301, 6.222, 21.129], [-12.299, 5.07, 19.673], [-0.038, 0.034, 16.975], [-3.586, 0.019, 16.987], [-7.085, 0.007, 16.982], [-10.574, -0.001, 16.966], [0.021, 3.486, 16.96], [-3.487, 3.488, 16.968], [-7.005, 3.506, 16.973], [-10.558, 3.52, 16.97], [-12.335, 1.744, 14.576], [-1.762, 5.232, 14.576], [-5.286, 5.232, 14.576], [-8.811, -1.744, 14.576], [-12.335, -1.744, 14.576], [-1.762, 1.744, 14.576], [-5.286, 1.744, 14.576], [-8.811, 1.744, 14.576], [-10.573, 0.0, 12.086], [0.0, 3.488, 12.086], [-3.524, 3.488, 12.086], [-7.049, 3.488, 12.086], [-10.573, 3.488, 12.086], [0.0, 0.0, 12.086], [-3.524, 0.0, 12.086], [-7.049, 0.0, 12.086], [-8.811, -1.744, 9.442], [-12.335, -1.744, 9.442], [-1.762, 1.744, 9.442], [-5.286, 1.744, 9.442], [-8.811, 1.744, 9.442], [-12.335, 1.744, 9.442], [-1.762, 5.232, 9.442], [-5.286, 5.232, 9.442], [-7.049, 3.488, 7.14], [-10.573, 3.488, 7.14], [0.0, 0.0, 7.14], [-3.524, 0.0, 7.14], [-7.049, 0.0, 7.14], [-10.573, 0.0, 7.14], [0.0, 3.488, 7.14], [-3.524, 3.488, 7.14]]}}], "notes_on_the_results": {"known_limit": "For monolayer α-In₂Se₃ (octahedral In down) on Pb(100), the barriers depend on where in the sheet its HSE06 edges are lined up. If r²SCAN+rVV10's potential is read at the face that is away from the contact, in place of the innermost atoms, the electron barrier is about 0.27 eV higher, and the hole barrier as much lower, which is 18% of the sheet's gap. Which reading is the better is untested here, so that is an uncertainty, and not a correction. Both come from the same runs of our DFT code, and differ because the contact doesn't shift the potential evenly through the sheet.", "notes": ["the sheet is polar, so its ionisation energy and affinity are those of the side that faces the contact; on the free sheet's far side the vacuum level differs from that side's by −1.36 eV, in r²SCAN", "in the slab's own method the sheet's conduction edge lies at −0.58 eV from the Fermi level, so with 0.1 eV of smearing electrons enter that band and hold the Fermi level there; the electron barrier uses HSE06's edge with its spin–orbit shift, which lies at +0.13 eV from that one"]}, "run_times": ["starting structure from the learned potential PET-MAD, 2 runs (67 to 75 atoms): 22 to 36 s each on 16 vCPUs (AMD EPYC, Intel Xeon).", "r²SCAN+rVV10 relaxation in our DFT code, 2 runs (67 to 75 atoms): 534 to 1,230 s each on 16 vCPUs (AMD EPYC, Intel Xeon).", "r²SCAN+rVV10 single point in our DFT code (67 atoms): 237 s on 16 vCPUs (AMD EPYC).", "r²SCAN+rVV10 single points on the whole and its two parts in our DFT code, 2 runs (67 to 75 atoms): 231 to 266 s each on 16 vCPUs (AMD EPYC).", "r²SCAN+rVV10 single point in our DFT code (75 atoms): 375 s on 60 vCPUs (AMD EPYC)."]}